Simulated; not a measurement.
{"material": "amorphous Si₄₉H₄₀N₁₁ at 1.806 g/cm³", "nominal_atomic_percent": {"H": 40.0, "N": 11.0, "Si": 49.0}, "how_its_cells_were_made": "Learned potentials (NEPs) cooled 6 melts of about 138 atoms (starting temperature 2500 to 3000 K) at 5.5 to 360 K/ps, at the stated density. Of several coolings of each, the amorphous one of lowest energy was annealed by the learned potential PET-MAD. The amorphous ones were 4 from NEP89 and 2 from the NEP fitted to PBEsol. VASP, in r²SCAN+rVV10 without spin, then relaxed each glass's atoms at 0 K. Springs hindered gas molecules from forming while it was hot. The density is an input. So fast a quench leaves far more dangling bonds than a real film has, and the composition may really crystallise or unmix.", "cell": "Number 5 of 6. One cell's values scatter about the glass's.", "atoms_in_the_cell": {"H": 55, "N": 15, "Si": 67}, "structure": {"method": "A learned potential's quench, last relaxed in r²SCAN+rVV10 by our DFT code.", "cubic_cell_side_angstrom": 12.545, "positions_angstrom": {"H": [[5.93, 9.32, 0.3], [0.13, 10.17, 12.16], [4.52, 4.97, 5.15], [3.86, 4.94, 10.48], [9.65, 0.61, 1.88], [3.15, 1.79, 10.35], [12.54, 12.4, 9.1], [11.88, 2.64, 5.05], [9.92, 6.22, 9.75], [0.93, 1.04, 5.76], [12.09, 6.78, 8.43], [11.07, 10.67, 5.35], [1.4, 11.42, 5.05], [11.08, 11.38, 2.7], [10.35, 11.08, 8.23], [7.49, 10.97, 10.81], [10.85, 1.3, 9.96], [0.1, 7.81, 11.95], [8.65, 8.08, 10.67], [7.89, 10.14, 0.44], [10.13, 3.73, 3.01], [8.73, 1.99, 8.68], [9.15, 2.22, 6.22], [5.61, 11.37, 9.38], [0.39, 1.53, 11.96], [3.48, 10.88, 10.82], [0.12, 2.95, 10.7], [3.2, 11.64, 8.96], [6.58, 0.57, 8.63], [10.12, 5.83, 6.75], [11.16, 3.56, 0.41], [1.26, 3.75, 8.62], [5.67, 12.38, 11.54], [4.13, 9.82, 2.14], [8.47, 3.7, 1.0], [7.65, 10.37, 8.51], [8.98, 8.55, 8.24], [4.69, 6.69, 6.02], [11.18, 0.37, 5.41], [9.43, 8.23, 0.13], [5.69, 10.41, 7.27], [12.0, 8.93, 7.5], [2.03, 1.05, 8.22], [5.95, 2.92, 9.81], [12.45, 11.29, 6.99], [11.43, 9.62, 4.12], [0.67, 10.1, 3.27], [0.37, 12.19, 2.37], [2.76, 3.48, 6.65], [0.67, 8.96, 9.44], [12.33, 2.8, 2.72], [6.7, 6.19, 1.27], [2.92, 7.15, 12.37], [9.23, 12.28, 8.02], [3.21, 3.01, 8.94]], "N": [[4.82, 6.91, 8.49], [6.08, 8.9, 10.11], [2.04, 6.74, 9.28], [5.62, 6.98, 11.53], [11.71, 1.9, 7.55], [8.25, 3.23, 10.94], [0.5, 4.39, 8.42], [8.53, 5.84, 12.03], [7.28, 6.18, 9.49], [12.32, 5.56, 10.72], [10.22, 12.07, 8.08], [10.57, 3.78, 9.29], [10.67, 3.86, 12.12], [5.91, 4.34, 12.03], [11.53, 9.8, 5.11]], "Si": [[11.62, 3.98, 10.66], [3.27, 6.14, 8.16], [1.27, 11.02, 6.47], [6.4, 7.17, 3.79], [4.58, 11.54, 4.48], [8.42, 12.05, 4.59], [5.91, 7.19, 9.78], [8.04, 10.35, 1.91], [12.09, 6.44, 12.19], [4.39, 6.73, 2.61], [2.37, 9.03, 6.86], [3.47, 8.79, 3.02], [0.5, 5.95, 9.2], [6.54, 2.95, 11.18], [6.6, 5.87, 12.39], [8.89, 3.33, 9.31], [11.58, 3.6, 7.86], [4.91, 2.7, 3.33], [3.95, 9.49, 5.18], [3.09, 9.5, 11.27], [11.34, 0.64, 8.73], [6.32, 1.29, 7.34], [3.11, 5.99, 0.75], [5.53, 1.14, 12.25], [5.28, 8.7, 11.67], [8.11, 9.77, 5.33], [1.51, 1.61, 0.39], [1.21, 8.97, 2.46], [8.3, 8.49, 3.29], [7.84, 6.31, 6.46], [10.14, 6.95, 2.8], [12.54, 7.02, 3.05], [2.09, 8.53, 9.28], [1.01, 3.27, 2.0], [9.0, 4.07, 12.22], [11.01, 4.92, 5.95], [0.02, 6.59, 5.41], [9.67, 11.87, 2.63], [7.93, 1.52, 5.68], [9.86, 6.85, 0.47], [7.57, 5.26, 4.41], [5.98, 9.39, 6.2], [3.19, 1.62, 4.63], [3.46, 2.13, 11.76], [9.15, 8.24, 6.78], [9.79, 4.88, 3.91], [4.39, 0.48, 6.28], [1.59, 12.13, 1.51], [5.44, 0.88, 1.99], [5.85, 3.55, 7.28], [3.38, 0.12, 2.86], [6.56, 11.73, 3.19], [0.85, 5.54, 1.4], [8.67, 6.64, 10.38], [6.46, 3.32, 4.97], [7.54, 4.92, 8.24], [2.72, 12.36, 7.75], [2.7, 3.59, 3.59], [6.72, 10.44, 9.65], [12.06, 1.44, 5.91], [3.61, 3.88, 7.81], [11.39, 8.47, 6.22], [2.23, 6.8, 6.1], [4.12, 4.41, 11.85], [1.42, 10.04, 0.37], [3.41, 5.64, 4.41], [5.71, 7.22, 6.93]]}}, "density": {"method": "It's an input.", "g_per_cm3": 1.81}, "pressure": {"method": "The static pressure at that density, in r²SCAN+rVV10 by our DFT code.", "known_error": "It was within 1.5 GPa of VASP's in 19 films. It depends on the quench, and isn't a prediction of a deposited film's stress.", "gpa": 0.9}, "thermal_conductivity": {"method": "Calculated by the harmonic theory of Allen and Feldman, in r²SCAN+rVV10 without spin, by our plane-wave PAW DFT code. That relaxed the cell's atoms again at its volume, to 0.003 eV/Å, and found its force constants by perturbation theory, at 500 eV and the k-point (¼, ¼, ¼). They were interpolated to 4×4×4 wavevectors, with the long-ranged forces of the Born charges. A mode's diffusivity sums its couplings to the others by the heat flux, and we gave that sum's delta function a Gaussian's standard deviation of 1.2 meV, which is four spacings of the lower half of the modes. The modes have Bose–Einstein statistics, and the structure is frozen at every temperature. Anharmonicity, the long free paths of sound waves, any electrons' heat and a film's interfaces are left out.", "known_error": "It failed its check, and can read far too low. For 17 films of silicon nitride, silicon and carbon at room temperature, it gave a median 0.7 of the measured value, and 0.4 to 1.0 for eight in ten. It told them apart no better than one constant does. Hydrogenated silicon came out at a third of the measured value, and a bulk diamond-like carbon at under a tenth. Three carbon films read 0.8 to 1.5 at room temperature, and 0.4 to 0.9 at 100 K.", "at_300_k_w_per_m_k": 0.428, "along_x_y_and_z_at_300_k_w_per_m_k": [0.471, 0.418, 0.395], "by_temperature_w_per_m_k": {"100 K": 0.253, "150 K": 0.327, "200 K": 0.375, "250 K": 0.406, "300 K": 0.428, "400 K": 0.455, "500 K": 0.47, "600 K": 0.479}}, "dielectric_response": {"method": "Perturbation theory in r²SCAN+rVV10 by our DFT code, on a shifted 2×2×2 mesh, with the ions' part from the harmonic modes at Γ. One soft mode can dominate that part in a cell.", "known_error": "These weren't checked against measurements, and defect levels in a quenched cell's gap can inflate them. In 16 cells the electronic constant was a median 7% above that of a method in VASP, and the static one 11%.", "electronic_dielectric_constant": 6.59, "static_dielectric_constant": 8.41, "mean_born_charges_e": {"H": -0.41, "N": -2.55, "Si": 0.91}}, "notes_on_the_results": {"remarks": ["The cells together hold free molecules, which a real film might lose: 1 H3N, 1 H4N."]}, "run_times": ["r²SCAN+rVV10 relaxation, perturbation theory with a field and Allen–Feldman sums in our DFT code (137 atoms): 2,180 s on 16 vCPUs (AMD EPYC)."]}